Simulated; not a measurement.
{"formula": "LiAu3TiTe4", "space_group": "P-43m", "property": "effective masses", "method": {"name": "r²SCAN+rVV10 without spin–orbit coupling or phonons, as the bare bands' conductivity masses, averaged over each edge's carriers at 300 K", "program": "The DFT code and BoltzTraP2 26.3.1"}, "notes": ["The distance to the next band is the least at one k-point, among the states within 0.1 eV of the edge.", "Spin–orbit coupling on its heavy atoms can change the masses markedly.", "Spin–orbit coupling splits a degenerate valence top, and in our tests on nine cubic crystals made the holes' density-of-states mass 1.8 times lighter.", "Coordinates of k are in the reciprocal axes of the conventional cell.", "The remaining notes are on the crystal's structure and ground state.", "Without spin–orbit coupling, a narrow gap in r²SCAN+rVV10 of a compound of Sb, Te, Hg or Tl can be too wide as well as too narrow."], "caution": "Some of these results are doubtful; see the notes after them.", "values": {"electron_mass_mₑ": 3.5, "electron_density_of_states_mass_mₑ": 12, "effective_density_of_conduction_states_at_300_K_per_cm3": 1e+21, "conduction_bottom_at": "X", "distance_to_the_next_conduction_band_eV": 0.02, "hole_mass_mₑ": 0.46, "hole_density_of_states_mass_mₑ": 0.93, "effective_density_of_valence_states_at_300_K_per_cm3": 2.2e+19, "valence_top_at": "R", "distance_to_the_next_valence_band_eV": 0.0}, "structure": {"cell": {"a": 6.298}, "sites": [["Li", "1a", 0, 0, 0], ["Au", "3c", 0, 0.5, 0.5], ["Ti", "1b", 0.5, 0.5, 0.5], ["Te", "4e", 0.2535, 0.2535, 0.2535]], "relaxed_in": "r²SCAN+rVV10", "starting_structure": "a calculated one from the Open Quantum Materials Database"}, "ground_state": {"method": "r²SCAN+rVV10", "program": "dft", "energy_above_hull_meV_per_atom": 63, "magnetic_order": "none"}, "notes_on_the_results": {"notes": ["Three bands meet at the valence top, to within 5 meV.", "HSE06 puts the conduction bottom near k = (0.17, 0.17, 0.17), so the electrons' masses may differ from these."], "on_the_method": {"known_error": "We have no test on bands as narrow as its electrons', whose masses depend strongly on the functional, and whose real carriers often hop as small polarons, while in our tests the holes' masses of nine semiconductors were 13% off HSE06's."}}, "run_times": {"this_property": ["r²SCAN+rVV10 single point with band energies, 2 runs (9 atoms, 54 k-points): 19 s (bands at 19 k-points) and 23 s (bands at 1 k-point) on 4 vCPUs (Intel Xeon).", "r²SCAN+rVV10 single point with band energies, 5 runs (9 atoms, 54 k-points): from 18 s (bands at 106 k-points) to 38 s (bands at 250 k-points) on 16 vCPUs (Intel Xeon), summing to 2.1 min.", "BoltzTraP2, band interpolation and Boltzmann transport (9 atoms, 9 bands, 441 irreducible k-points): 11 s on 4 vCPUs (AMD EPYC).", "Together these used 38 vCPU-minutes."]}}